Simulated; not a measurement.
{"material": "Ba(110) on Sr-ended SrHfO₃(010) (orthorhombic perovskite structure)", "family": "metal films on oxides and halides", "design": {"metal": "Ba(110)", "substrate": "SrHfO3(010):Sr"}, "interface": "Ba(110) on Sr-ended SrHfO₃(010) (orthorhombic perovskite structure)", "metal_structure": "bcc", "model": "A clean film on a clean face, at 0 K. It is strained to a common cell with at least six of its atoms to a layer, and never to a smaller one or a multiple of that, even where the two lattices match, so it usually meets the face at many different sites. The work of adhesion is the work to part them, or twice the metal's surface energy if that is less. The contact angle follows from it by the Young–Dupré equation.", "method": "r²SCAN+rVV10 with PAW at 450 eV, in the DFT code. The learned potential PET-MAD searched for the face's reconstruction and the film's placing, and DFT relaxed the lowest that it found, with the ceramic's lower half held and the film's outer layers rigid. There is no dipole correction. Each material's crystal and surface energy, and an insulator's band edges, were calculated once beforehand, and aren't among this design's timed runs.", "check_against_measurements": {"summary": "The work of adhesion was compared with published wetting, mostly read at second hand (Harding 1970, Ogino 1973, Li 1992, Gladkikh 2015, and others). Nearly all is of liquid drops, whose works were divided by 0.78, the median ratio of the liquids' measured tensions to the calculated surface energies. On 46 pairs, changes were 0.73 J/m² off, against 0.84 for predicting none, but changes of substrate alone were no better than predicting none, and Fe, Co and Ni on silica came out about 1 J/m² too low. So the least change is supported only for a change of metal. A single contact angle, fitted to all pairs, does better, at 0.60. Pairs that reacted in the laboratory were left out, though some are allowed here, such as Ti on MgO. The angle was not scored, and the height and the barrier are unchecked. Three pairs that were found later, on Y₂O₃ and BaTiO₃, were missed by 0.4 to 0.6 J/m², and leave those figures nearly as they are. Only 16 of the listed crystals were compared, so the rest are unchecked, as are films of Sb, Bi and compounds.", "properties": {"work of adhesion": {"bar": "missed, with an error in a change of 0.73 J/m² where at most 0.45 was allowed, and 73% of signs right where 80% were needed", "least_change_taken_as_resolved": "0.8 J/m²"}}, "failed": {"a work of adhesion's change between two substrates": "an error in a change of 0.68 J/m², against a bar of 0.45 and 0.60 for predicting no change"}}, "known_limit": "The work to part is the strained film's, while the metal's surface energy is the unstrained one. The contact angle, the cap on the work of adhesion and any interface energy therefore mix the two, and may be biased where the strain changes the film's area by over 5%, as it does in this cell. The size of that bias wasn't calculated.", "warnings": ["This face's ending names its highest atoms, or an ionic crystal's highest cation, which needn't make up its whole outer plane."], "caution": "Some of these results are doubtful; see the notes after them.", "work_of_adhesion_J_per_m2": 0.8, "work_to_part_J_per_m2": 0.89, "work_to_part_before_sides_relax_J_per_m2": 1.03, "work_to_part_by_PET_MAD_J_per_m2": 0.66, "given_back_as_sides_relax_J_per_m2": {"film": 0.11, "ceramic": 0.03}, "contact_angle_degrees": 0, "metal_surface_energy_J_per_m2": 0.4, "ceramic_surface_energy_mean_of_both_faces_J_per_m2": 1.52, "first_layer_above_highest_ceramic_atom_angstrom": 2.66, "first_layer_to_nearest_ceramic_atom": {"Ba–Sr": {"least_angstrom": 3.94, "mean_angstrom": 3.97, "film_atoms": 6, "film_atoms_near_the_least": 6, "near_means_within_angstrom": 0.35}, "Ba–O": {"least_angstrom": 2.66, "mean_angstrom": 2.68, "film_atoms": 6, "film_atoms_near_the_least": 6, "near_means_within_angstrom": 0.35}, "Ba–Hf": {"least_angstrom": 4.66, "mean_angstrom": 4.68, "film_atoms": 6, "film_atoms_near_the_least": 6, "near_means_within_angstrom": 0.35}}, "in_the_top_angstrom_of_a_cell_of_the_bare_face": "2 O and 2 Sr", "area_angstrom2": 99.8, "film_principal_strains": [-0.0028, -0.06], "angle_as_laid_between_film_shortest_in_plane_bond_and_face_shortest_repeat_degrees": 26.7, "k_mesh": [3, 2, 1], "electron_barrier_with_HSE06_edges_eV": 1.09, "ceramic_HSE06_gap_on_its_mesh_eV": 5.88, "barrier_range_over_the_middle_atoms_eV": 0.54, "barrier_definition": "The bulk's HSE06 conduction edge, lined up on the electrostatic potential at the slab's middle atoms, less the slab's r²SCAN+rVV10 Fermi level. The range is the span of those atoms' line-ups. That span is between single sites of a thin, relaxed slab, and isn't the mean's error. In 173 test designs the innermost atoms alone moved the mean by at most about 0.25 eV.", "bulk_HSE06_and_r2SCAN_edges_seconds_on_16_CPUs": 79, "crystals": ["SrHfO₃ is indexed in Pnma, with a = 5.781 Å, b = 8.139 Å, c = 5.754 Å, as DFT relaxed it. It started from the Materials Project's entry mp-3378, which PET-MAD relaxed first."], "registry": "Every atom of the first layer ends atop one O of the ceramic, within 0.41 Å sideways.", "structure_relaxed_by_PET_MAD": {"cell_angstrom": [[5.754, 5.781, 0.0], [-11.507, 5.781, 0.0], [0.0, 0.0, 30.59]], "elements": ["Sr", "Sr", "Sr", "Sr", "Sr", "Sr", "O", "O", "O", "O", "O", "O", "O", "O", "O", "O", "O", "O", "Hf", "Hf", "Hf", "Hf", "Hf", "Hf", "O", "O", "O", "O", "O", "O", "Sr", "Sr", "Sr", "Sr", "Sr", "Sr", "O", "O", "O", "O", "O", "O", "O", "O", "O", "O", "O", "O", "Hf", "Hf", "Hf", "Hf", "Hf", "Hf", "O", "O", "O", "O", "O", "O", "Ba", "Ba", "Ba", "Ba", "Ba", "Ba", "Ba", "Ba", "Ba", "Ba", "Ba", "Ba", "Ba", "Ba", "Ba", "Ba", "Ba", "Ba", "Ba", "Ba", "Ba", "Ba", "Ba", "Ba"], "positions_angstrom": [[-0.075, 5.922, 11.618], [-5.807, 5.945, 11.622], [-0.081, 0.141, 11.619], [-2.821, 3.032, 11.623], [-2.806, 8.833, 11.622], [2.95, 3.034, 11.621], [-0.34, 2.764, 11.854], [-0.322, 8.558, 11.856], [-6.065, 8.58, 11.859], [-2.564, 5.669, 11.859], [-8.294, 5.685, 11.856], [3.183, 5.664, 11.859], [1.622, 7.402, 10.057], [-4.128, 7.406, 10.062], [1.624, 1.622, 10.062], [-4.507, 4.513, 10.056], [-4.499, 10.297, 10.06], [1.246, 4.507, 10.059], [-2.892, 5.78, 9.801], [-8.642, 5.785, 9.802], [2.856, 5.778, 9.8], [-5.745, 2.889, 9.798], [-5.739, 8.675, 9.798], [0.007, 2.884, 9.801], [-1.25, 1.237, 9.553], [-1.246, 7.02, 9.555], [-6.997, 7.027, 9.557], [-1.634, 4.132, 9.561], [-7.388, 4.132, 9.558], [4.122, 4.134, 9.56], [-2.844, 2.738, 7.725], [-2.844, 8.519, 7.725], [-8.598, 8.519, 7.725], [-0.032, 5.629, 7.725], [-5.786, 5.629, 7.725], [-5.786, 11.41, 7.725], [2.471, 5.868, 7.725], [-3.282, 5.868, 7.725], [-9.036, 5.868, 7.725], [-5.348, 2.977, 7.725], [-5.348, 8.758, 7.725], [0.405, 2.977, 7.725], [-1.515, 4.258, 6.043], [-7.269, 4.258, 6.043], [-7.269, 10.039, 6.043], [-1.362, 1.368, 6.042], [-1.362, 7.149, 6.042], [-7.115, 7.149, 6.042], [-5.697, 2.867, 5.801], [-5.697, 8.648, 5.801], [0.056, 2.867, 5.801], [-2.933, 5.758, 5.801], [-8.687, 5.758, 5.801], [2.821, 5.758, 5.801], [-4.426, 4.439, 5.5], [-4.426, 10.22, 5.5], [1.328, 4.439, 5.5], [1.549, 7.33, 5.503], [-4.205, 7.33, 5.503], [-9.958, 7.33, 5.503], [-5.842, 14.407, 14.484], [-2.791, 11.66, 14.48], [-11.54, 14.483, 14.474], [-2.925, 17.3, 14.49], [0.046, 14.552, 14.481], [-8.605, 17.368, 14.477], [-6.338, 16.803, 17.996], [-2.891, 14.464, 18.02], [0.558, 12.151, 17.996], [-9.214, 13.914, 17.993], [-5.778, 11.572, 18.023], [-2.317, 9.26, 17.998], [-6.26, 13.989, 21.548], [-2.424, 12.062, 21.548], [-10.096, 15.916, 21.548], [-3.383, 16.88, 21.548], [0.453, 14.953, 21.548], [-7.219, 18.807, 21.548], [-6.74, 16.398, 25.09], [-2.904, 14.471, 25.09], [0.932, 12.544, 25.09], [-9.616, 13.508, 25.09], [-5.781, 11.58, 25.09], [-1.945, 9.654, 25.09]]}, "structure_relaxed_by_DFT": {"cell_angstrom": [[5.754, 5.781, 0.0], [-11.507, 5.781, 0.0], [0.0, 0.0, 30.59]], "elements": ["Sr", "Sr", "Sr", "Sr", "Sr", "Sr", "O", "O", "O", "O", "O", "O", "O", "O", "O", "O", "O", "O", "Hf", "Hf", "Hf", "Hf", "Hf", "Hf", "O", "O", "O", "O", "O", "O", "Sr", "Sr", "Sr", "Sr", "Sr", "Sr", "O", "O", "O", "O", "O", "O", "O", "O", "O", "O", "O", "O", "Hf", "Hf", "Hf", "Hf", "Hf", "Hf", "O", "O", "O", "O", "O", "O", "Ba", "Ba", "Ba", "Ba", "Ba", "Ba", "Ba", "Ba", "Ba", "Ba", "Ba", "Ba", "Ba", "Ba", "Ba", "Ba", "Ba", "Ba", "Ba", "Ba", "Ba", "Ba", "Ba", "Ba"], "positions_angstrom": [[-0.062, 5.92, 11.63], [-5.796, 5.948, 11.634], [-0.071, 0.14, 11.635], [-2.826, 3.032, 11.632], [-2.816, 8.835, 11.634], [2.944, 3.029, 11.634], [-0.346, 2.78, 11.83], [-0.334, 8.568, 11.832], [-6.072, 8.598, 11.834], [-2.549, 5.685, 11.833], [-8.28, 5.705, 11.831], [3.192, 5.67, 11.834], [1.632, 7.42, 10.03], [-4.117, 7.425, 10.034], [1.635, 1.642, 10.03], [-4.512, 4.532, 10.032], [-4.505, 10.317, 10.034], [1.237, 4.528, 10.028], [-2.884, 5.788, 9.808], [-8.633, 5.793, 9.811], [2.865, 5.783, 9.809], [-5.748, 2.897, 9.809], [-5.742, 8.684, 9.808], [0.004, 2.892, 9.811], [-1.252, 1.249, 9.53], [-1.247, 7.033, 9.528], [-6.997, 7.04, 9.531], [-1.631, 4.143, 9.531], [-7.384, 4.144, 9.53], [4.126, 4.145, 9.529], [-2.844, 2.738, 7.725], [-2.844, 8.519, 7.725], [-8.598, 8.519, 7.725], [-0.032, 5.629, 7.725], [-5.786, 5.629, 7.725], [-5.786, 11.41, 7.725], [2.471, 5.868, 7.725], [-3.282, 5.868, 7.725], [-9.036, 5.868, 7.725], [-5.348, 2.977, 7.725], [-5.348, 8.758, 7.725], [0.405, 2.977, 7.725], [-1.515, 4.258, 6.043], [-7.269, 4.258, 6.043], [-7.269, 10.039, 6.043], [-1.362, 1.368, 6.042], [-1.362, 7.149, 6.042], [-7.115, 7.149, 6.042], [-5.697, 2.867, 5.801], [-5.697, 8.648, 5.801], [0.056, 2.867, 5.801], [-2.933, 5.758, 5.801], [-8.687, 5.758, 5.801], [2.821, 5.758, 5.801], [-4.426, 4.439, 5.5], [-4.426, 10.22, 5.5], [1.328, 4.439, 5.5], [1.549, 7.33, 5.503], [-4.205, 7.33, 5.503], [-9.958, 7.33, 5.503], [-5.875, 14.414, 14.501], [-2.75, 11.69, 14.499], [-11.555, 14.499, 14.469], [-2.913, 17.307, 14.498], [0.038, 14.58, 14.495], [-8.584, 17.387, 14.473], [-6.416, 16.712, 18.062], [-2.882, 14.477, 18.051], [0.654, 12.246, 18.049], [-9.299, 13.827, 18.04], [-5.765, 11.586, 18.053], [-2.227, 9.358, 18.066], [-6.259, 13.989, 21.602], [-2.423, 12.062, 21.602], [-10.095, 15.916, 21.602], [-3.382, 16.88, 21.602], [0.454, 14.952, 21.602], [-7.218, 18.806, 21.602], [-6.738, 16.398, 25.144], [-2.903, 14.471, 25.144], [0.933, 12.544, 25.144], [-9.615, 13.507, 25.144], [-5.78, 11.58, 25.144], [-1.944, 9.653, 25.144]]}, "work_of_adhesion_is_capped": "The calculated work to part is larger than the metal's own work of cohesion, so the work of adhesion is the latter. The work to part is the interface's, and a margin of under about 0.1 J/m² doesn't settle which would break first.", "notes_on_the_results": {"warnings": ["The first layer's atoms have moved sideways against one another by 1.1 Å in rms, so that layer has turned or rearranged under the rest of the film, and the results are for that structure. In PET-MAD this placing takes 0.66 J/m² to part, against a median of 0.66 for all 16."]}, "run_times": ["search of a film's placings with PET-MAD (84 atoms): 146 s on 16 vCPUs (AMD EPYC).", "r²SCAN+rVV10 relaxation of a slab, 5 runs (24 to 84 atoms): 42 to 208 s each on 16 vCPUs (AMD EPYC, Intel Xeon).", "r²SCAN+rVV10 levels of a slab (84 atoms): 62 s on 16 vCPUs (Intel Xeon)."]}